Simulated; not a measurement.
{"what": "the O 1s and Si 2p XPS lines at a defect", "defect": "a dangling bond on Si, backed by two N and one O", "passivant": "O", "place": "0.7 Å into the amorphous Si₃N₄ from interface 2, Si₃N₄ under SiO₂", "stack": "SiO₂ on Si₃N₄", "series": ["XPS lines: one dangling bond's passivants (at H93, a dangling bond on Si, backed by two N and one O) in a stack of SiO₂ on Si₃N₄, by the passivant"], "model": "The clean cell has 264 atoms and is 11.3 × 11.3 Å in the plane. It repeats 14 Å of amorphous Si₃N₄ and 12 Å of amorphous SiO₂, with no vacuum. The two glasses are one small, fully bonded network, of about 2.8 g/cm³ in the nitride and 2.3 in the oxide. 7% of the nitride's atoms are H, which its band edges and permittivity leave out. The cell is one of 48 networks that were annealed by switching bonds under a model of springs, with 11 H atoms on chosen sorts of site. The learned potential PET-MAD relaxed the lowest, and r²SCAN chose among eight for a low energy, a clean gap and a usual density. The cell was aged until 47 anneals and pushes with PET-MAD proposed nothing that r²SCAN put 0.01 eV lower. r²SCAN then relaxed its atoms and its period. A real interface has many local structures, and this is only one.", "method": "XPS binding energies by ΔSCF in VASP 6.6.1, with plane waves to 420 eV and PAW potentials, in the screened hybrid HSE06, the meta-GGA r²SCAN and the GGA PBEsol, each self-consistent. A binding energy is the total energy with one core electron taken from one atom, less the ground state's, with the atoms held. The valence electrons relax about the hole. The hole is spherical and has no spin, and the other core electrons are frozen, so there are no multiplets, spin–orbit splittings, satellites or widths. The structures were relaxed beforehand in our DFT code's HSE06. The runs have the one k-point (¼, ¼, ¼). The electron leaves the cell, and the hole's periodic images are removed by this study's own solution of Komsa and Pasquarello's model, with the layers' calculated optical permittivities. That leaves a lone hole at its nearest interface, with the thick layer on each side going on for ever, and with any layer of under 8.5 Å between them as it is. No layer has free carriers. The defect has the lowest form that a search found near its site, from starts that were built by rule or proposed by learned potentials. It's named as it was built, and its bonds show what it became. Only a few of the added and near atoms have a hole. Most near ones were picked for a bond to an added atom or for the largest change of their potential in our DFT code, so they aren't typical. Each charge has the spin that a search for lower electronic states found in our DFT code, and keeps it with the hole. Of the charges that stayed at the defect, those given are up to three that HSE06 has lowest as the Fermi level crosses the gap of amorphous Si₃N₄, with the one at its top, and the neutral one of a bare O vacancy. None under −4 was tried, and those over +4 only for some impurities and added protons. The defect's own images are removed by that model too, with static permittivities, and its cell is lined up with the clean stack at the far atoms. The PAW files are H, N, O and Si_GW. VASP's warning from BRMIX comes once, as a charged cell's run starts from neutral atoms' densities, and is harmless there. Where mixing didn't settle, a run went on by direct minimisation, and any error from FEXCP is that first try's.", "known_errors": "Against measurements, this study's HSE06 values (r²SCAN's at metals) were off on average by 0.32 eV (28.4%) in 55 shifts of atoms at interfaces or defects (with the right sign in 50 of the 51 of 0.3 eV or more), 0.33 eV (12.1%) in 16 shifts between layers (with the right sign in 16 of the 16 of 0.3 eV or more) and 0.42 eV (42% of a typical shift of 1 eV) in 38 lines counted from another element's or from a metal's Fermi level. Our marks are 25% with nine right signs in ten for each of the first two groups, and 0.5 eV for the third. By those, the first misses. Without GeO₂'s values, whose miss led us to change Ge's PAW file, the first group was 0.29 eV (26.6%) off, and the first misses. 49 more measured values have no calculated one. A measured peak's assignment to a bonding is itself often inferred, and some were measured on another shell, as Ga's and Ge's 3d. Of the shifts in the first two groups, O's 12 were 0.50 eV (32.1%) off; Si's 36 were 0.20 eV (10.8%) off. As a test of the frozen core, HSE06's shifts between gas molecules were set against all-electron ΔSCF in PySCF: O 1s was, on average over 15 shifts, 0.02 eV (1%) off; Si 2p was, on average over 5 shifts, 0.26 eV (12%) too large. In r²SCAN, a cell of twice the area moved six shifts in three clean stacks by up to 0.04 eV (4% of a shift of 1 eV), and a 4 × 4 mesh of k-points by up to 0.01. A shift between two layers includes this model's interface dipole. Its error can only be judged from the band offsets, which have the functional's own error too. In our DFT code's HSE06 its barrier for holes from amorphous Si₃N₄ into amorphous SiO₂, as a mean over its interfaces, is 0.28 eV (11%) under one laboratory's measurement. Over this study's defects the size checks average 0.02, 0.03 and 0.07 eV at charges 0, ±1 and ±2 (about 9, 3 and 6% of the initial-state changes), though far-reaching forms have none. At ±3 and ±4, where few have one, the correction for the defect's images averages 0.4 eV (25%). No higher charge has one, so those are the least sure. ", "notes": ["An unpaired electron splits the lines of the atoms that it lies on, and the values are of the mean.", "No value is given where it wasn't run, as r²SCAN's hole had drawn electrons into an empty level. That is so in HSE06 for O265 in charge 0.", "No value is given where the hole pulls an empty level under the filled ones, and draws electrons into it, which sudden photoemission need not do. That is so in r²SCAN and PBEsol for O265 in charge 0, Si92 in charge 0 and O241 in charge 0.", "No value is given where a run didn't converge or gave no result. That is so in HSE06 for Si92 in charge 0."], "conventions": "A shift is positive where the binding energy is higher, and counts from a layer's mean line in the clean stack: O 1s from that of the amorphous SiO₂ and Si 2p from that of the amorphous Si₃N₄. A mean line is that of the layer's regular inner atoms, with their mean initial state and the mean screening of up to three of them. A shift's initial-state part is that of the core's Kohn–Sham level in the ground state, and its final-state part is the rest, which comes from how the hole is screened. Each binding energy is calculated as a difference from the same line in a gas, and put on an absolute scale by the measured O 1s at 539.9 eV in H₂O (as given in Huang, J. Chem. Theory Comput., 20, 7990, 2024) and Si 2p at 107.3 eV in SiH₄ (as given in Ozaki, arXiv:1607.05544, 2016). A shift uses no measured value. The valence edge of amorphous Si₃N₄ is its bulk's, at the layer's middle in the clean stack, in each functional's own bands, and a crystal's includes spin–orbit coupling. Its distance from this cell's last filled level is our DFT code's, with r²SCAN's for PBEsol. A measurement from the Fermi level is higher by that level's height over the edge. An IAO charge is an atom's charge in our DFT code's intrinsic atomic orbitals, in HSE06, without the hole. Atoms keep their numbers in the clean stack. A depth counts from the plane that divides two layers, which an interface's own atoms can lie on either side of. Both interfaces are Si₃N₄ under SiO₂. Added atoms follow the last. A change is an atom's binding energy with the defect, less its own in the clean stack. Places in Å count from the defect's centre, with z across the layers. In the model of the images the defect is three Gaussian charges of either sign, at that centre and 4 Å above and below it, which add up to its own and are fitted to the far atoms' levels.", "mean_lines_of_the_clean_stack": [{"line": "Si 2p", "layer": "amorphous Si₃N₄", "inner_atoms": 32, "of_which_a_hole_counts_in_the_mean": 3, "shift_eV": "the zero", "Si 2p binding energy from the valence edge of amorphous Si₃N₄, eV": {"HSE06": 100.42, "r²SCAN": 100.98, "PBEsol": 101.09}, "standard_deviation_of_their_initial_state_shifts_in_PBEsol_eV": 0.3, "slope_of_the_layer's_initial_state_shifts_along_z_in_PBEsol_eV_per_nm": 0.0, "part of the line that is screening by the other layers, in the continuum model, eV": 0.04}, {"line": "Si 2p", "layer": "amorphous SiO₂", "inner_atoms": 17, "of_which_a_hole_counts_in_the_mean": 3, "shift_eV": {"HSE06": 1.57, "r²SCAN": 1.61, "PBEsol": 1.51}, "Si 2p binding energy from the valence edge of amorphous Si₃N₄, eV": {"HSE06": 101.99, "r²SCAN": 102.59, "PBEsol": 102.6}, "standard_deviation_of_their_initial_state_shifts_in_PBEsol_eV": 0.21, "slope_of_the_layer's_initial_state_shifts_along_z_in_PBEsol_eV_per_nm": 0.02, "part of the line that is screening by the other layers, in the continuum model, eV": -0.1}, {"line": "O 1s", "layer": "amorphous SiO₂", "inner_atoms": 36, "of_which_a_hole_counts_in_the_mean": 3, "shift_eV": "the zero", "O 1s binding energy from the valence edge of amorphous Si₃N₄, eV": {"HSE06": 530.97, "r²SCAN": 531.64, "PBEsol": 531.89}, "standard_deviation_of_their_initial_state_shifts_in_PBEsol_eV": 0.14, "slope_of_the_layer's_initial_state_shifts_along_z_in_PBEsol_eV_per_nm": 0.02, "part of the line that is screening by the other layers, in the continuum model, eV": -0.1}], "the_same_atoms_in_the_clean_stack": [{"atom": "Si92", "place": "0.7 Å into the amorphous Si₃N₄ from interface 2", "bonds_angstrom": {"H93": 1.46, "O260": 1.627, "N37": 1.687, "N3": 1.823}, "iao_charge": 1.37, "Si 2p shift, eV": {"HSE06": 0.01, "r²SCAN": 0.04, "PBEsol": 0.03}, "parts_of_PBEsol's_shift_eV": {"initial_state": -0.3, "final_state": 0.33}}, {"atom": "O241", "place": "3.8 Å into the amorphous SiO₂ from interface 2", "bonds_angstrom": {"Si170": 1.614, "Si189": 1.615}, "bond_angles_degrees": [150], "iao_charge": -0.92, "O 1s shift, eV": {"HSE06": -0.09, "r²SCAN": -0.09, "PBEsol": -0.08}, "parts_of_PBEsol's_shift_eV": {"initial_state": -0.02, "final_state": -0.06}}], "with_the_defect": [{"charge": "0", "net_spin_moment_mu_B": 1, "hirshfeld_spins_in_dft's_HSE06": {"N3": 0.1, "O265": 0.79}, "place": "at interface 2", "new_bonds_angstrom": {"Si92–O265": 1.63}, "atoms_with_a_hole": [{"atom": "O265", "which": "added", "place": "0.7 Å into the amorphous SiO₂ from interface 2", "bonds_angstrom": {"Si92": 1.631}, "iao_charge": -0.52}, {"atom": "Si92", "which": "bonded to the added O", "place": "0.7 Å into the amorphous Si₃N₄ from interface 2", "bonds_angstrom": {"O260": 1.615, "O265": 1.631, "N37": 1.677, "N3": 1.805}, "iao_charge": 1.64}, {"atom": "O241", "which": "4.3 Å from the defect's centre", "place": "3.8 Å into the amorphous SiO₂ from interface 2", "bonds_angstrom": {"Si189": 1.613, "Si170": 1.613}, "bond_angles_degrees": [150], "iao_charge": -0.91, "O 1s shift, eV": {"HSE06": -0.21}, "change_eV": {"HSE06": -0.12}}], "near_atoms_angstrom": {"Si92": [0.11, 0.37, 0.72], "O265": [-0.11, -0.37, -0.72], "N3": [-0.26, -1.02, 1.8], "O260": [1.56, 1.07, 0.91], "N37": [-1.21, 1.22, 1.3], "Si172": [-1.76, -0.29, 2.05], "O258": [0.98, -2.65, 0.33], "O215": [-0.23, 2.36, -1.73], "Si97": [1.11, -2.08, 1.86], "O203": [1.74, 0.75, -2.45], "Si101": [2.93, 0.13, 1.03], "O263": [3.25, -0.05, -0.52], "Si187": [0.49, 1.61, -2.98], "N71": [2.45, -1.0, 2.19], "O224": [-0.59, 0.48, -3.45], "Si117": [-1.49, 2.01, 2.81], "H77": [0.22, 0.01, 4.11], "N38": [-0.03, 1.95, 3.74], "O241": [0.68, -1.89, -3.81]}, "PBEsol's initial-state changes of the near atoms' lines, with no hole, eV": {"Si92 2p": -0.13, "N3 1s": 0.43, "O260 1s": -0.05, "N37 1s": -0.04, "Si172 2p": 0.13, "O258 1s": -0.14, "O215 1s": -0.14, "Si97 2p": 0.08, "O203 1s": -0.2, "Si101 2p": -0.01, "O263 1s": -0.11, "Si187 2p": -0.19, "N71 1s": 0.06, "O224 1s": -0.29, "Si117 2p": 0.0, "N38 1s": 0.05, "O241 1s": -0.19}}, {"charge": "−1", "net_spin_moment_mu_B": 0, "place": "0.1 Å into the amorphous Si₃N₄ from interface 2", "new_bonds_angstrom": {"Si92–O265": 1.6, "Si187–O265": 1.62}, "broken_bonds_angstrom": {"Si187–O218": 3.88}, "atoms_with_a_hole": [{"atom": "O265", "which": "added", "place": "0.7 Å into the amorphous SiO₂ from interface 2", "bonds_angstrom": {"Si92": 1.599, "Si187": 1.625}, "bond_angles_degrees": [125], "iao_charge": -0.92, "O 1s shift, eV": {"HSE06": -1.0, "r²SCAN": -1.0, "PBEsol": -0.98}, "parts_of_PBEsol's_shift_eV": {"initial_state": -0.71, "final_state": -0.27}}, {"atom": "Si92", "which": "bonded to the added O", "place": "0.8 Å into the amorphous Si₃N₄ from interface 2", "bonds_angstrom": {"O265": 1.599, "O260": 1.619, "N37": 1.674, "N3": 1.796}, "iao_charge": 1.65, "Si 2p shift, eV": {"HSE06": 0.04, "r²SCAN": 0.07, "PBEsol": 0.04}, "parts_of_PBEsol's_shift_eV": {"initial_state": -0.36, "final_state": 0.4}, "change_eV": {"HSE06": 0.03, "r²SCAN": 0.03, "PBEsol": 0.01}, "parts_of_PBEsol's_change_eV": {"initial_state": -0.06, "final_state": 0.07}}, {"atom": "O241", "which": "4.4 Å from the defect's centre", "place": "3.8 Å into the amorphous SiO₂ from interface 2", "bonds_angstrom": {"Si189": 1.611, "Si170": 1.612}, "bond_angles_degrees": [149], "iao_charge": -0.92, "O 1s shift, eV": {"HSE06": -0.66, "r²SCAN": -0.66, "PBEsol": -0.63}, "parts_of_PBEsol's_shift_eV": {"initial_state": -0.6, "final_state": -0.03}, "change_eV": {"HSE06": -0.58, "r²SCAN": -0.57, "PBEsol": -0.55}, "parts_of_PBEsol's_change_eV": {"initial_state": -0.58, "final_state": 0.03}}], "near_atoms_angstrom": {"O265": [-0.05, -0.27, -0.75], "Si92": [0.05, 0.27, 0.75], "O260": [1.48, 0.99, 0.99], "N37": [-1.3, 1.11, 1.28], "N3": [-0.33, -1.12, 1.83], "Si187": [-0.03, 0.68, -2.08], "O215": [-0.55, 2.11, -1.6], "Si172": [-1.83, -0.4, 2.05], "O258": [0.87, -2.75, 0.28], "Si101": [2.84, 0.05, 0.93], "Si97": [1.03, -2.18, 1.82], "O203": [1.48, 0.77, -2.59], "O263": [3.05, -0.03, -0.66], "O224": [-0.99, -0.04, -3.13], "N71": [2.39, -1.12, 2.1], "Si137": [2.92, 0.99, -1.93], "Si117": [-1.58, 1.91, 2.78], "H77": [0.16, -0.15, 4.02], "N38": [-0.09, 1.85, 3.68], "O241": [0.58, -2.1, -3.84]}, "PBEsol's initial-state changes of the near atoms' lines, with no hole, eV": {"Si92 2p": -0.06, "O260 1s": -0.31, "N37 1s": -0.35, "N3 1s": -0.22, "Si187 2p": -1.06, "O215 1s": -0.7, "Si172 2p": -0.2, "O258 1s": -0.38, "Si101 2p": -0.21, "Si97 2p": -0.27, "O203 1s": -0.52, "O263 1s": -0.32, "O224 1s": -0.66, "N71 1s": -0.2, "Si137 2p": -0.5, "Si117 2p": -0.21, "N38 1s": -0.21}}], "agreement_of_the_functionals_on_the_changes": {"margin": 0.1, "all methods": {"on_each_atom's_sign": {"agree": 1, "disagree": 0, "too_close_to_tell": 1}, "on_each_pair's_order": {"agree": 1, "disagree": 0}}, "r²SCAN against HSE06": {"on_each_atom's_sign": {"agree": 1, "disagree": 0, "too_close_to_tell": 1}, "on_each_pair's_order": {"agree": 1, "disagree": 0}, "mean_difference": 0.005, "mean_absolute_difference_as_percent_of_the_mean_size": 1.6, "mean_absolute_difference_in_changes_between_atoms_as_percent_of_their_mean_size": 1.6}, "PBEsol against HSE06": {"on_each_atom's_sign": {"agree": 1, "disagree": 0, "too_close_to_tell": 1}, "on_each_pair's_order": {"agree": 1, "disagree": 0}, "mean_difference": 0.005, "mean_absolute_difference_as_percent_of_the_mean_size": 8.2, "mean_absolute_difference_in_changes_between_atoms_as_percent_of_their_mean_size": 8.2}}, "median minutes for one hole on 32 CPUs, with each functional starting from the last one's orbitals": {"PBEsol": 3.5, "r²SCAN": 3.9, "HSE06": 16.3}, "run_times": ["single points of the ground state in VASP, in PBEsol, then r²SCAN, then HSE06, 3 runs (264 atoms): 1,739 to 5,083 s each on 32 vCPUs (AMD EPYC, Intel Xeon).", "single points with a core hole in VASP, in PBEsol, then r²SCAN, then HSE06, 16 runs (264 atoms): 1,010 to 7,549 s each on 32 vCPUs (AMD EPYC, Intel Xeon).", "single points with a core hole in VASP, in PBEsol, then r²SCAN (264 atoms): 805 s on 32 vCPUs (Intel Xeon)."]}